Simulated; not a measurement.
{"formula": "ZnV3(P2O7)2", "space_group": "P2_1/c", "property": "orbital make-up of the electronic states", "method": {"name": "r²SCAN+U (U = 1 eV on V), with Löwdin's projections of the states", "program": "our DFT code", "known_error": "In our tests on eleven compounds of Cr to Ni, VASP's U, which acts on other orbitals than our DFT code's, gave the d states 1 to 9 points more of the valence edge, in one made the lowest empty state another band's, and moved the d states' centre up by up to 0.4 eV and the anion's p down by up to 0.6 in the five where those were compared, while another choice of orbitals often changes a share by 10 to 60% of itself."}, "notes": ["Our DFT code projects the states on free atoms' orbitals, made orthogonal by Löwdin's method, and our own script averages over energy, so counts and shares are approximate.", "A shell's centre is the mean energy of the middle 80% of its filled states, over all its element's atoms, and its marks are the means around their 10% and 90% points. Its count includes its share of the bonds, so a formally empty shell has one too.", "What a shell has below the lowest energy that is counted, as in the 2s bands of N, O and F, is left out, so its count can be short.", "In our tests against measurement (in arXiv:1505.05245 and arXiv:2007.11150), r²SCAN put the d states of Zn and Cd 1.6 to 3.2 eV too high.", "Energies are from the valence-band top, and states are counted down to −12 eV, or −17 for Zn 3d. A shell may have gaps between its marks, so its centre is a mean and needn't be a level. Weight in a distant band can pull a mark far out, and the centre too.", "The U lowers the filled states of the shell that it acts on and raises the empty ones, so these figures depend on its size.", "The shares of the highest filled and the lowest empty state are means over any states that are degenerate with them. Those within 0.3 eV can differ, since a flatter band nearby can outweigh that state.", "The remaining notes are on the crystal's structure and ground state.", "In our tests on oxides, the gap in r²SCAN with a U missed measured ones by 0.5 eV on average, and was about as often too wide as too narrow.", "r²SCAN+U can choose the wrong magnetic order, or give one to a crystal that really has none."], "caution": "Some of these results are doubtful; see the notes after them.", "structure": {"cell": {"a": 7.238, "b": 7.34, "c": 9.751, "beta": 112.48}, "sites": [["Zn", "2a", 0, 0, 0], ["V", "2b", 0.5, 0, 0], ["V", "4e", 0.3211, 0.1361, 0.4845], ["P", "4e", 0.0815, 0.0911, 0.6971], ["P", "4e", 0.3538, 0.7063, 0.1817], ["O", "4e", 0.1326, 0.5556, 0.8303], ["O", "4e", 0.1276, 0.237, 0.6032], ["O", "4e", 0.1515, 0.6001, 0.1527], ["O", "4e", 0.2075, 0.1156, 0.8652], ["O", "4e", 0.2902, 0.6139, 0.5973], ["O", "4e", 0.47, 0.5896, 0.1137], ["O", "4e", 0.4585, 0.7158, 0.3489]], "relaxed_in": "r²SCAN+U (U = 1 eV on V)", "starting_structure": "a calculated one from the Materials Project"}, "values": {"filled_shells": {"Zn 3d": {"electrons_per_atom": 10.0, "centre_eV": -7.65, "lower_mark_eV": -8.5, "upper_mark_eV": -6.4}, "V 3d": {"electrons_per_atom": 3.5, "centre_eV": -1.05, "lower_mark_eV": -6.2, "upper_mark_eV": -0.1}, "P 3p": {"electrons_per_atom": 1.0, "centre_eV": -8.08, "lower_mark_eV": -9.7, "upper_mark_eV": -5.3}, "O 2p": {"electrons_per_atom": 4.9, "centre_eV": -5.94, "lower_mark_eV": -9.1, "upper_mark_eV": -3.7}}, "shares_within_0.3_eV_of_the_valence_band_top_percent": {"V 3d": 90, "O 2p": 8, "P 3p": 1, "the rest": 2}, "shares_within_0.3_eV_of_the_conduction_band_bottom_percent": {"O 2p": 8, "V 3d": 6, "P 3p": 3, "the rest": 83}, "shares_of_the_highest_filled_state_percent": {"V 3d": 88, "O 2p": 10, "P 3p": 1, "the rest": 1}, "shares_of_the_lowest_empty_state_percent": {"V 3d": 6, "O 2p": 5, "P 3p": 3, "the rest": 86}}, "ground_state": {"method": "r²SCAN+U", "program": "our DFT code", "energy_above_hull_meV_per_atom": 71, "magnetic_order": "antiferromagnetic"}, "notes_on_the_results": {"notes": ["The rest of the states lies in shells that aren't named, such as most elements' outer s, or in no orbital, as between the atoms. At the conduction-band bottom it is so large that the named shells are a poor description. Most metals' empty p shells aren't projected on, so their neighbours' counts and shares take in part of that weight."]}, "run_times": {"this_property": ["Our DFT code, r²SCAN+U single point with density of states (88 atoms, 36 k-points, 216-point k-mesh for the density of states, spin-polarised): 38 min on 16 vCPUs (AMD EPYC)."]}}